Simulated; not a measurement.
{"property": "capture of carriers at a defect's level", "host": "wurtzite GaN", "formula": "GaN", "space_group": "P6_3mc", "defect": "O on a site of N next to an interstitial H", "symbol": "O_N–H_i", "level": "(+2/+1)", "series": ["Capture at the levels of O_N–H_i in wurtzite GaN", "Capture at the (+2/+1) level of O_N in wurtzite GaN, alone and with a neighbouring defect", "Capture at the (+2/+1) level of H_i in wurtzite GaN, alone and with a neighbouring defect"], "method": "Every value is calculated by DFT, and not measured, in our plane-wave PAW DFT code. Each is under its method's name: the screened hybrid HSE06; DD-r²SCAN, which is r²SCAN with a share of 1/ε∞ = 0.184 of unscreened exact exchange; the middle-range hybrid HISS; or plain r²SCAN, whose gap is too narrow. The cell has 156 sites, on r²SCAN's lattice, with one mean-value k-point and smooth cutoffs centred on 510 eV (HSE06 and HISS) and 540 eV (DD-r²SCAN and r²SCAN). Each charge's start came from a search of many sites, shapes and spins in r²SCAN and HSE06, on an earlier build. HSE06 relaxed those starts. To find two states that a downhill path joins, one charge's structure is then given the other charge and relaxed. Each method relaxed both states at those spins, and followed each along the line through the minima, with closed shells kept unpolarised. Lower electronic states were searched for at both minima's structures, and not at the other points. The points take a looser SCF tolerance than the default, which moved a test's energy by under 0.2 meV. Where the carrier leaves its orbital on the defect, the difference of the two curves is extended as a straight line. Levels have Kumagai and Oba's correction (Phys. Rev. B 89, 195205), and count from that method's own band edges. The ions beyond the cell are added, as a second vibration that a point charge displaces, to the relaxation energies, Huang–Rhys factors, light, barriers and cross-sections. Cross-sections follow Alkauskas, Yan and Van de Walle (Phys. Rev. B 90, 075202), on each method's anharmonic curves. All take HSE06's electron–phonon coupling with the bands within 26 meV of the edge, uncorrected for the cell's charge, and a point charge's Sommerfeld factor at HSE06's harmonic mean mass. That analysis is by our own code. There is no spin–orbit coupling, dispersion term, vibrational entropy or narrowing of the gap by vibrations.", "lab_check": {"result": "This kind missed most of the marks that were set before it was compared with measurements. Only its levels passed. The figures are HSE06's, mostly for Si, Ge and GaN, and no gate oxide or silicon nitride was checked.", "levels": "Passed in HSE06 and DD-r²SCAN, and missed in the other two. 55 of 57 were found, and missed by 0.13 eV on average (10% of the gap), and by up to 0.67. DD-r²SCAN's missed by 0.13, HISS's by 0.18 and r²SCAN's by 0.28. Differences within a host missed by 0.14 eV, which is 90% of their mean size, though those over 0.2 eV had the right sign in 93% of pairs. The only three in oxides (Ga₂O₃ and ZnO) were all about 0.4 eV too shallow (34 to 71% of their depth). HSE06's gaps of GaN and AlN are 8% too narrow, and the other hybrids' 5 to 16% too wide. Oxides' gaps may be further off.", "relaxation_energies": "Missed. 20 were too large by 0.17 eV on average (53% of the measured mean), as an offset and not a factor, and the other hybrids' were larger still. In GaN about 0.07 eV of that comes from how the measured ones are defined. Changes within a host were good to 28%, and those over 0.1 eV had the right sign in 96% of pairs. Ten phonon energies were 37% too low, largely as they leave out the ions beyond the cell.", "light": "Missed. All 16 energies were too low, by 0.45 eV on average (17%; DD-r²SCAN's missed by 12% and HISS's by 11%) and by up to 1.3 in ZnO, though changes over 0.2 eV within a host all had the right sign. Ten widths in GaN were within 11% on average, but their order was unreliable.", "cross_sections": "Missed badly. 30 of 44 got a value. The 16 that release under three times their relaxation energy were off by a median factor of 10, and by up to 10⁵. The other 14 were off by a median factor of about 6,000, and by up to 10¹⁰ or more, nearly all too low, as were all 7 at attractive centres.", "barriers": "Missed. The cross-sections' own had a value for only 11, which missed by 0.02 eV on average, or as much as their size. Of the 16 classical barriers on the curves, 8 were under 0.1 eV, and the rest were 0.12 to 2.3 eV. So a high barrier or a small cross-section here doesn't show that the real capture is slow."}, "known_error": "A random sample, of 69 levels of 25 defects, was repeated in HSE06 in a cell about twice as large, at one k-point. In gaps over 2 eV the levels moved by 0.3% of the gap on average, the relaxation energies by 1.5% of their mean and the barriers by 5% of theirs. In narrower gaps those were 1.3%, 7% and 27%, the last mostly in a few cases. Cross-sections typically moved under twofold, but at worst by over 10⁵ (in Ge). By the later, fuller set of those repeats, about one in nine distances between the minima, and one in seven Huang–Rhys factors, moved by 10% or more. Searching 26 crossings in all coordinates changed their barriers by about 20% of their mean, and lowered 5 by over 0.1 eV. In a small cell, VASP's HSE06 repeated 172 sums of the two relaxation energies to 0.3% of their mean in the wider gaps, and to 0.5% in the narrower. In one more it ended in another electronic state, and was 55% higher. A barrier that rests on an extended curve is rough. Searching 61 defects again, with three times the random moves, found a lower state at 7 of their 183 stable charges (4%).", "definitions": "Q is the mass-weighted distance along the straight line from the higher charge's minimum (x = 0) to the lower's (x = 1). A charge's relaxation energy is its energy at the other's structure above its own minimum. Its phonon energy is from the cell's curvature along Q about that minimum, and its Huang–Rhys factor counts the phonons in its relaxation. A barrier on the curves is the least classical energy at which the two states meet, with the carrier at its band's edge. Tunnelling or a crossing off the line can make a real activation energy far lower, and a repulsive centre's field adds to it. Marcus's is (released − λ)²/4λ, for the mean relaxation energy λ, where the two are within twofold. A capture is inverted if it releases more than the final charge's relaxation energy. Light's energies are vertical ones, between the level and that band's edge. They're given where they lie in the gap and both charges keep the carrier on the defect, and don't show that it glows. A width is at half height, for a Gaussian. It takes one vibration along the line for all those in the cell, and so is narrower than they would give wherever soft and stiff ones both take part. A cross-section is for direct capture by many phonons alone, into one final structure, and is the coefficient over √(3kT/m), with the density-of-states mass. It leaves out capture through excited or hydrogen-like states, other vibrations, Auger capture and light, so a real one can be far larger. The carrier is taken to be in its band, though many oxides trap holes by themselves. A host's atom between the sites, with an empty site beside it, has sometimes just swung aside by about 1 Å, with its bonds whole. A small v is a vacancy.", "notes_with_values_in_HSE06_unless_they_name_another_method": ["Some of these results are doubtful; see the notes after them."], "band_gap_eV": {"HSE06": 3.21, "DD-r²SCAN": 3.69, "HISS": 4.06, "r²SCAN": 2.36}, "level_above_valence_band_eV": {"HSE06": 2.9, "DD-r²SCAN": 3.09, "HISS": 3.38, "r²SCAN": 2.24}, "distance_between_the_minima_u½Å": {"HSE06": 3.88, "DD-r²SCAN": 3.97, "HISS": 4.03, "r²SCAN": 3.75}, "longest_move_of_an_atom_Å": {"HSE06": 0.4, "DD-r²SCAN": 0.41, "HISS": 0.42, "r²SCAN": 0.38}, "part_of_each_relaxation_energy_from_ions_beyond_the_cell_eV": 0.14, "states": [{"charge": 2, "net_spin_μB": 0, "structure_in_HSE06": "One H lies between the sites, with 1 N at 1.01 Å. One O lies on a 4-fold site of N, with 4 Ga at 1.92 to 2.09 Å. Those two atoms are 2.69 Å apart. Of the host's other atoms, these have drawn together: Ga–N from 3.23 to 2.23 Å. Of the host's other atoms, these have drawn apart: Ga–N from 1.95 to 3.01 Å.", "relaxation_energy_eV": {"HSE06": 1.13, "DD-r²SCAN": 1.18, "HISS": 1.29, "r²SCAN": 1.01}, "phonon_energy_meV": {"HSE06": 25, "DD-r²SCAN": 25, "HISS": 26, "r²SCAN": 24}, "Huang_Rhys_factor": {"HSE06": 41.0, "DD-r²SCAN": 43.0, "HISS": 46.0, "r²SCAN": 38.0}}, {"charge": 1, "net_spin_μB": 1, "structure_in_HSE06": "One H lies between the sites, with 1 N at 1.04 Å. One O lies on a 4-fold site of N, with 4 Ga at 1.97 to 2.07 Å. Those two atoms are 2.86 Å apart. Of the host's other atoms, these have drawn apart: Ga–N from 1.95 to 2.82 Å.", "relaxation_is_a_rough_one_from_an_extended_curve_in": "HSE06, DD-r²SCAN, HISS and r²SCAN", "relaxation_energy_eV": {"HSE06": 0.85, "DD-r²SCAN": 1.04, "HISS": 1.25, "r²SCAN": 0.94}, "phonon_energy_meV": {"HSE06": 25, "DD-r²SCAN": 26, "HISS": 28, "r²SCAN": 23}, "Huang_Rhys_factor": {"HSE06": 30.0, "DD-r²SCAN": 36.0, "HISS": 41.0, "r²SCAN": 35.0}}], "electron_capture": {"reaction": "O_N–H_i(+2) + e⁻ → O_N–H_i(+1)", "centre": "attractive", "energy_released_eV": {"HSE06": 0.31, "DD-r²SCAN": 0.6, "HISS": 0.68, "r²SCAN": 0.12}, "barrier_rests_on_an_extended_curve_in": "HSE06, DD-r²SCAN, HISS and r²SCAN", "barrier_on_the_curves_eV": {"DD-r²SCAN": 0.05, "HISS": 0.07}, "Marcus's_barrier_eV": {"HSE06": 0.12, "DD-r²SCAN": 0.06, "HISS": 0.07, "r²SCAN": 0.19}, "absorbed_light_that_frees_the_carrier_eV": {"HSE06": 1.44, "DD-r²SCAN": 1.78, "HISS": 1.97, "r²SCAN": 1.13}, "doubts_on_the_cross_section": "A value over 2.1e-13 cm² passes what s-wave scattering allows at 300 K, so it only shows that the capture is very fast.", "direct_multiphonon_cross_section_at_300_K_cm²": {"HSE06": 2.2e-13, "DD-r²SCAN": 1.4e-12, "HISS": 6.4e-13, "r²SCAN": 5.3e-15}, "its_range_among_the_hybrids_in_decades": 0.8, "in_HSE06": {"coupling_eV_per_u½Å": 0.22, "coupling_taken_at": "O_N–H_i(+1)", "Sommerfeld_factor_at_300_K": 15.0, "coefficient_at_300_K_cm³_per_s": 5.7e-06, "cross_section_cm²": {"150 K": 5.3e-14, "450 K": 3.5e-13}, "its_activation_energy_near_300_K_eV": 0.04}}, "hole_capture": {"reaction": "O_N–H_i(+1) + h⁺ → O_N–H_i(+2)", "centre": "repulsive", "energy_released_eV": {"HSE06": 2.9, "DD-r²SCAN": 3.09, "HISS": 3.38, "r²SCAN": 2.24}, "Marcus's_barrier_eV": {"HSE06": 0.93, "DD-r²SCAN": 0.88, "HISS": 0.88, "r²SCAN": 0.41}, "emitted_light_eV": {"HSE06": 1.78, "DD-r²SCAN": 1.91, "HISS": 2.09, "r²SCAN": 1.23}, "its_width_at_0_K_eV": {"HSE06": 0.44, "DD-r²SCAN": 0.44, "HISS": 0.45, "r²SCAN": 0.42}, "doubts_on_the_cross_section": "The coupling along the line is very weak, as it is where symmetry forbids it, so other vibrations, or a band just past the edge, may carry the capture.", "direct_multiphonon_cross_section_at_300_K_cm²": {"HSE06": "under 1e-24", "DD-r²SCAN": "under 1e-24", "HISS": "under 1e-24", "r²SCAN": 1.1e-24}, "in_HSE06": {"coupling_eV_per_u½Å": 0.0026, "coupling_taken_at": "O_N–H_i(+1)", "Sommerfeld_factor_at_300_K": 0.0056}}, "agreement_between_methods": {"the_level_lies": {"in the gap's upper half": "HSE06, DD-r²SCAN, HISS and r²SCAN"}, "the_lower_barrier_on_the_curves_is": {"the electron's": "HSE06, DD-r²SCAN, HISS and r²SCAN"}, "the_electron's_capture_is": {"not inverted": "HSE06, DD-r²SCAN, HISS and r²SCAN"}, "the_hole's_capture_is": {"inverted": "HSE06, DD-r²SCAN, HISS and r²SCAN"}, "range_of_λ_among_the_hybrids_as_percent_of_its_mean": 25}, "atoms_in_HSE06": {"orbital_that_takes_the_carrier": "By Löwdin's projections at x = 0.5 and one k-point, which can make like atoms differ, it has 23% on Ga1 (mostly s), 8% on N1 (mostly p), 7% on O1 (mostly s), 6% on N2 (mostly p) and 6% on N3 (mostly p), and 13% on the half of the atoms that is furthest from the defect.", "bonds_and_near_distances_that_change_most_Å_from_+2_to_+1": ["Ga1–N4 2.235 → 2.771", "Ga1–Ga9 2.693 → 2.935", "Ga1–Ga8 2.692 → 2.933", "Ga1–H1 2.008 → 1.800", "Ga1–O1 1.919 → 2.067", "N4–Ga10 2.126 → 1.999"], "columns": "atom | place at x = 0, in Å from the defect's middle | move to x = 1, in Å | moments at x = 0 and 1, in μB | Bader charges likewise", "nearest_atoms": ["O1 | 0.00 0.96 -0.94 | 0.00 0.13 -0.11 | 0.00 0.09 | -1.36 -1.37", "H1 | 0.00 -0.96 0.94 | 0.00 0.20 0.18 | 0.00 0.07 | 0.27 0.21", "N1 | 0.00 -0.91 1.95 | 0.00 0.01 0.21 | 0.00 0.14 | -1.45 -1.50", "Ga1 | 0.00 -0.95 -1.07 | 0.00 0.02 0.40 | 0.00 0.29 | 1.69 1.30", "Ga2 | -1.67 1.90 -0.21 | 0.03 -0.01 -0.02 | 0.00 0.02 | 1.73 1.72", "Ga3 | 1.67 1.90 -0.20 | -0.03 -0.01 -0.01 | 0.00 0.02 | 1.73 1.72", "Ga4 | 0.00 1.03 -3.03 | 0.00 -0.04 0.01 | 0.00 0.01 | 1.71 1.72", "Ga5 | 1.64 -1.85 2.42 | 0.01 -0.01 0.03 | 0.00 0.01 | 1.70 1.70", "Ga6 | -1.65 -1.85 2.42 | -0.01 -0.01 0.03 | 0.00 0.01 | 1.70 1.70", "Ga7 | 0.00 0.98 2.42 | 0.00 0.03 0.06 | 0.00 0.01 | 1.71 1.70", "N2 | 1.63 -1.83 -0.93 | 0.01 -0.03 -0.04 | 0.00 0.08 | -1.67 -1.67", "N3 | -1.64 -1.83 -0.93 | -0.01 -0.03 -0.04 | 0.00 0.08 | -1.67 -1.67", "N4 | 0.00 -0.90 -3.30 | 0.00 0.00 -0.14 | 0.00 0.00 | -1.72 -1.70", "Ga8 | 1.71 -1.89 -2.92 | -0.07 0.03 0.00 | 0.00 0.01 | 1.68 1.69", "Ga9 | -1.72 -1.89 -2.92 | 0.07 0.03 0.00 | 0.00 0.01 | 1.68 1.69", "Ga10 | 0.00 -0.91 -5.43 | 0.00 0.01 -0.01 | 0.00 0.00 | 1.68 1.68"]}, "curves_in_HSE06": {"columns": "x | Q in u½Å | the cell's energy in eV above its own minimum, of O_N–H_i(+2) | of O_N–H_i(+1). Brackets mark a point that the curve leaves out, as one charge's electrons are changing their state there or before it, and a dash one that wasn't obtained.", "points": ["-1.13 | -4.36 | 2.692 | (3.085)", "-0.91 | -3.54 | 1.480 | (1.876)", "-0.67 | -2.59 | 0.668 | (1.064)", "-0.37 | -1.44 | 0.174 | (0.560)", "0.00 | 0.00 | 0.000 | (0.338)", "0.25 | 0.97 | 0.065 | (0.291)", "0.50 | 1.94 | 0.252 | 0.196", "0.75 | 2.91 | 0.557 | 0.062", "1.00 | 3.88 | 0.983 | 0.000", "1.39 | 5.39 | 1.898 | 0.193", "1.68 | 6.51 | 2.775 | 0.610", "2.02 | 7.83 | 4.004 | 1.398", "2.38 | 9.23 | 5.556 | 2.589"]}, "host_crystal": {"primitive_cell_Å": ["3.1839 0.0000 0.0000", "-1.5920 2.7574 0.0000", "0.0000 0.0000 5.1846"], "supercell_matrix": [[3, -1, 1], [-2, -3, 2], [1, -2, -2]], "nearest_image_Å": 12.6, "means_over_directions_in_r²SCAN": {"optical_permittivity": 5.43, "static_permittivity": 9.95, "mean_longitudinal_optical_phonon_meV": 91}, "masses_of_one_band_and_valley_in_HSE06": {"electron": {"density_of_states": 0.2, "harmonic_mean": 0.2}, "hole": {"density_of_states": 1.4, "harmonic_mean": 0.51}}}, "notes_on_the_results": {"notes_with_values_in_HSE06_unless_they_name_another_method": ["This O_N–H_i(+2) lies 0.04 eV above the lowest that was found at that charge. The level between the two charges' lowest states is at 2.94 eV from the valence band's edge.", "O_N–H_i(+1) is never the lowest charge (a negative U), by at least 0.85 eV: +2 and 0 are equal at 2.10 eV from the valence band's edge.", "In the search for starts this pair at +2 and +1 lay above its separated parts at every Fermi level, so there it isn't bound, and would last only while they can't move.", "When the lowest O_N–H_i(+2) was given an electron, a carrier stayed spread over the cell as it relaxed."]}, "run_times": ["HSE06 relaxation and search for lower electronic states in our DFT code, 4 runs (157 atoms): 21 to 29 s each on one H100.", "HSE06 in our DFT code: both charges' relaxations, the points of both curves, and the searches for lower electronic states (157 atoms): 173 s on one H100.", "HSE06 relaxation of the perfect supercell, and band edges in the primitive cell, in our DFT code (156 atoms): 16 s on one H200.", "HSE06 electron–phonon couplings with the band edges in our DFT code (157 atoms): 89 s on one H100.", "DD-r²SCAN in our DFT code: both charges' relaxations, the points of both curves, and the searches for lower electronic states (157 atoms): 213 s on one H100.", "DD-r²SCAN relaxation of the perfect supercell, and band edges in the primitive cell, in our DFT code (156 atoms): 14 s on one H200.", "HISS in our DFT code: both charges' relaxations, the points of both curves, and the searches for lower electronic states (157 atoms): 298 s on one H100.", "HISS relaxation of the perfect supercell, and band edges in the primitive cell, in our DFT code (156 atoms): 27 s on one H200.", "r²SCAN in our DFT code: both charges' relaxations, the points of both curves, and the searches for lower electronic states (157 atoms): 787 s on 32 vCPUs (AMD EPYC 9755).", "r²SCAN relaxation of the perfect supercell, and band edges in the primitive cell, in our DFT code (156 atoms): 72 s on 32 vCPUs (Intel Xeon)."]}